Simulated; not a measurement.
{"material": "Ca₀.₅Pb₀.₅SnO₃/CaHf₀.₇₅Sn₀.₂₅O₃ on CaHf₀.₇₅Sn₀.₂₅O₃(001)", "family": "junctions of perovskite oxides", "design": {"substrate": "CaHf0.75Sn0.25O3", "face": "001", "first": "Ca0.5Pb0.5SnO3", "second": "CaHf0.75Sn0.25O3"}, "junction": "Ca₀.₅Pb₀.₅SnO₃/CaHf₀.₇₅Sn₀.₂₅O₃ on CaHf₀.₇₅Sn₀.₂₅O₃(001)", "structure": "perovskite", "substrate": "CaHf₀.₇₅Sn₀.₂₅O₃", "face": "(001)", "method": {"program": "dft", "version": "0.2.0 for most permittivities and relaxations of superlattices", "settings": "PAW at 520 eV. Each layer is relaxed in r²SCAN as a strained bulk crystal. Its band edges are those of a dielectric-dependent hybrid, which is PBE0 with its share of exact exchange set once to the inverse of the layer's electronic permittivity in r²SCAN. r²SCAN adds the shifts from a finer k-mesh and from spin–orbit coupling. The potentials at the atoms of an r²SCAN superlattice line up the two layers, whose middles are held while the interfaces relax, and the barriers are the mean of its two interfaces'."}, "check_against_measurements": {"summary": "The barrier for holes was compared with five measured junctions (Schafranek et al., 2011; Treske et al., 2015; Baniecki et al., 2017; Kim et al., 2019; Hoffmann et al., 2026), which are too few for a verdict. Two of the five are photoemission values that their authors think 0.3 and 0.4 eV too small, and two more junctions were left out since laboratories disagree. Its mean error was 0.58 eV in a value, more than the measured values' mean size of 0.34 eV, and 0.43 eV in a change between two junctions, which beats predicting no change (0.73 eV) only through one of the five. Two barriers calculated as 1.1 eV were measured as 0.16 and 0.30 eV, and one calculated as −0.54 eV as 0.15 eV. HSE06, which hadn't been chosen beforehand, did better on the same five, with 0.37 eV in a value and 0.16 eV in a change. The barrier for electrons did worse than predicting no change, with a mean error of 1.2 eV on six junctions, whose values were derived from valence offsets and gaps, or from tunnelling fits that their authors call underestimates (Kim et al., 2017 and 2019; Cho et al., 2021). Alloys and the gaps are unchecked.", "properties": {"barrier for holes": {"bar": "missed, with too few cases, an error in a change of 0.43 eV, against a bar of 0.35 and 0.73 for predicting no change, and an error in a value of 0.58 eV, against a bar of 0.17", "least_change_taken_as_resolved": "0.75 eV"}}, "failed": {"barrier for electrons": "an error in a change of 0.83 eV, against a bar of 0.13 and 0.27 for predicting no change"}}, "warnings": "An alloy is one small ordered cell, the interfaces are undoped, and the atoms don't vibrate. Whether a layer could be grown, or would relax its strain, separate or take another structure, is untested. Each bulk layer keeps a centre of inversion, so a ferroelectric is calculated unpolarised. The superlattice's free planes can polarise. In five junctions with a titanate, barring their moves in the plane changed the r²SCAN line-up by up to 0.05 eV. Relaxed in the DFT code's r²SCAN, eleven alloys' lattice constants lay from 0.1% below to 0.8% above the interpolated ones, so an alloy's strains can be out by that much. Two B cations in equal amounts are in rock-salt order, whose gap may be far from a random alloy's. The layers share an AO plane at one interface and a BO₂ plane at the other, and the barriers are the mean of the two. Those planes leave no charge even where the cations' valences differ, so any electron gas is left out.", "definitions": "The barrier for electrons is the second layer's conduction edge less the first's, and that for holes is the first's valence edge less the second's. Of the four methods, the last is the result, and the only one that the check against measurements speaks of. The substrate only sets the lattice in the plane. Strain is positive under tension, against a lattice that in an alloy is interpolated linearly between calculated ones.", "barriers_from_the_first_layer_into_the_second_eV": {"r²SCAN": {"electrons": 1.761, "holes": 0.819}, "HSE06": {"electrons": 1.894, "holes": 1.054}, "dielectric-dependent hybrid": {"electrons": 2.013, "holes": 1.244}, "that hybrid with spin–orbit coupling": {"electrons": 2.022, "holes": 1.231}}, "calculated_alignment": "straddling (type I)", "layers": [{"material": "Ca₀.₅Pb₀.₅SnO₃", "is_an_ordered_model_of_an_alloy": true, "strains_along_the_cell_vectors_in_the_plane_percent": [-0.83, -0.83], "principal_strains_in_the_plane_percent": [-0.83, -0.83], "strain_along_the_growth_percent": 0.78, "mean_bonds_A": {"Sn–O": 2.06}, "mean_B_O_B_angles_degrees": {"in the plane": 152.2, "across the plane": 153.1}, "electronic_permittivity_r2scan": 4.69, "share_of_exact_exchange": 0.213, "orbitals_of_the_edges_r2scan": {"valence": {"O 2s": 0.007, "O 2p": 0.682, "Sn 5p": 0.011, "Pb 6s": 0.297}, "conduction": {"O 2s": 0.145, "O 2p": 0.272, "Sn 5s": 0.502, "Ca 4s": 0.024, "Pb 6s": 0.051}}, "gap_eV": {"r²SCAN": 2.343, "HSE06": 3.002, "dielectric-dependent hybrid": 3.421, "that hybrid with spin–orbit coupling": 3.401}, "structure_before_relaxing_A": {"symbols": ["O", "O", "O", "O", "O", "O", "O", "O", "O", "O", "O", "O", "Sn", "Sn", "Sn", "Sn", "Ca", "Pb", "Ca", "Pb"], "cell": [[5.629, 0.0, 0.0], [0.0, 5.629, 0.0], [0.0, 0.0, 8.067147]], "positions": [[1.266525, 1.547975, -0.201681], [4.081025, 1.266525, 0.201681], [1.547975, 4.362475, -0.201681], [4.362475, 4.081025, 0.201681], [0.281447, 0.0, 2.016787], [2.533053, 2.8145, 2.016787], [1.266525, 1.547975, 4.235254], [4.081025, 1.266525, 3.831893], [1.547975, 4.362475, 4.235254], [4.362475, 4.081025, 3.831893], [-0.281447, 0.0, 6.05036], [3.095947, 2.8145, 6.05036], [0.0, 0.0, 0.0], [2.8145, 2.8145, 0.0], [0.0, 0.0, 4.033573], [2.8145, 2.8145, 4.033573], [2.8145, 0.0, 2.016787], [0.0, 2.8145, 2.016787], [2.8145, 0.0, 6.05036], [0.0, 2.8145, 6.05036]]}, "structure_after_relaxing_A": {"symbols": ["O", "O", "O", "O", "O", "O", "O", "O", "O", "O", "O", "O", "Sn", "Sn", "Sn", "Sn", "Ca", "Pb", "Ca", "Pb"], "cell": [[5.629, 0.0, 0.0], [0.0, 5.629, 0.0], [0.0, 0.0, 8.089639]], "positions": [[1.201778, 1.606608, 7.751227], [3.941304, 1.135783, 0.376598], [1.687696, 4.493217, 7.713041], [4.427222, 4.022392, 0.338412], [0.517585, 0.001878, 2.02241], [2.417276, 3.02468, 2.02241], [1.201778, 1.606608, 4.383232], [3.941304, 1.135783, 3.668221], [1.687696, 4.493217, 4.421418], [4.427222, 4.022392, 3.706407], [5.111415, -0.001878, 6.067229], [3.211724, 2.60432, 6.067229], [0.0, -0.0, 0.0], [2.8145, 2.8145, 0.0], [0.0, -0.0, 4.04482], [2.8145, 2.8145, 4.04482], [2.864942, -0.221773, 2.02241], [-0.043221, 2.682849, 2.02241], [2.764058, 0.221773, 6.067229], [0.043221, 2.946151, 6.067229]]}}, {"material": "CaHf₀.₇₅Sn₀.₂₅O₃", "is_an_ordered_model_of_an_alloy": true, "strains_along_the_cell_vectors_in_the_plane_percent": [0.0, 0.0], "principal_strains_in_the_plane_percent": [0.0, 0.0], "strain_along_the_growth_percent": -0.03, "mean_bonds_A": {"Hf–O": 2.079, "Sn–O": 2.067}, "mean_B_O_B_angles_degrees": {"in the plane": 147.5, "across the plane": 146.0}, "electronic_permittivity_r2scan": 4.02, "share_of_exact_exchange": 0.249, "orbitals_of_the_edges_r2scan": {"valence": {"O 2p": 0.982, "Hf 5p": 0.008, "Hf 4f": 0.008}, "conduction": {"O 2s": 0.213, "O 2p": 0.126, "Hf 6s": 0.071, "Hf 5d": 0.173, "Sn 5s": 0.263, "Ca 3s": 0.006, "Ca 4s": 0.145}}, "gap_eV": {"r²SCAN": 4.923, "HSE06": 5.949, "dielectric-dependent hybrid": 6.678, "that hybrid with spin–orbit coupling": 6.655}, "structure_before_relaxing_A": {"symbols": ["O", "O", "O", "O", "O", "O", "O", "O", "O", "O", "O", "O", "Hf", "Hf", "Hf", "Sn", "Ca", "Ca", "Ca", "Ca"], "cell": [[5.629, 0.0, 0.0], [0.0, 5.629, 0.0], [0.0, 0.0, 7.96]], "positions": [[1.266525, 1.547975, -0.199015], [4.081025, 1.266525, 0.199015], [1.547975, 4.362475, -0.199015], [4.362475, 4.081025, 0.199015], [0.281428, 0.0, 1.99], [2.533072, 2.8145, 1.99], [1.266525, 1.547975, 4.179015], [4.081025, 1.266525, 3.780985], [1.547975, 4.362475, 4.179015], [4.362475, 4.081025, 3.780985], [-0.281428, 0.0, 5.97], [3.095928, 2.8145, 5.97], [0.0, 0.0, 0.0], [2.8145, 2.8145, 0.0], [0.0, 0.0, 3.98], [2.8145, 2.8145, 3.98], [2.8145, 0.0, 1.99], [0.0, 2.8145, 1.99], [2.8145, 0.0, 5.97], [0.0, 2.8145, 5.97]]}, "structure_after_relaxing_A": {"symbols": ["O", "O", "O", "O", "O", "O", "O", "O", "O", "O", "O", "O", "Hf", "Hf", "Hf", "Sn", "Ca", "Ca", "Ca", "Ca"], "cell": [[5.629, 0.0, 0.0], [0.0, 5.629, 0.0], [0.009765, 0.021122, 7.957784]], "positions": [[1.126014, 1.717578, 7.536255], [3.932353, 1.121186, 0.42557], [1.706413, 4.528936, 7.532214], [4.512752, 3.932544, 0.421529], [0.571586, 0.210984, 1.991103], [2.240331, 3.024541, 1.99864], [1.149926, 1.686987, 4.415529], [3.949484, 1.155039, 3.554548], [1.689281, 4.495083, 4.403236], [4.48884, 3.963135, 3.542256], [5.06718, -0.189861, 5.966681], [3.398434, 2.625581, 5.959144], [-0.0, -0.0, -0.0], [2.8145, 2.8145, 0.0], [0.004883, 0.010561, 3.978892], [2.819383, 2.825061, 3.978892], [2.869727, -0.253224, 2.00581], [-0.060675, 2.567003, 1.991745], [2.769039, 0.274346, 5.951974], [0.07044, 3.083119, 5.966039]]}}], "superlattice": {"thicknesses_A": {"Ca₀.₅Pb₀.₅SnO₃": 22.2, "CaHf₀.₇₅Sn₀.₂₅O₃": 25.9}, "atoms_held": [1, 3, 6, 8, 11, 14, 17, 20, 23, 26, 29, 31, 34, 36, 39, 42, 45, 48, 51, 53, 56, 59, 63, 66, 70, 73, 76, 79, 82, 85, 89, 92, 95, 98, 102, 105, 108, 111, 115, 118], "structure_before_relaxing_A": {"symbols": ["O", "O", "O", "O", "O", "O", "O", "O", "O", "O", "O", "O", "O", "O", "O", "O", "O", "O", "O", "O", "O", "O", "O", "O", "O", "O", "O", "O", "O", "O", "O", "O", "O", "Sn", "Sn", "Sn", "Sn", "Sn", "Sn", "Sn", "Sn", "Sn", "Sn", "Sn", "Ca", "Ca", "Ca", "Pb", "Pb", "Pb", "Ca", "Ca", "Pb", "Pb", "Pb", "O", "O", "O", "O", "O", "O", "O", "O", "O", "O", "O", "O", "O", "O", "O", "O", "O", "O", "O", "O", "O", "O", "O", "O", "O", "O", "O", "O", "O", "O", "O", "O", "O", "O", "O", "O", "O", "O", "O", "Hf", "Hf", "Hf", "Hf", "Hf", "Hf", "Hf", "Hf", "Hf", "Hf", "Sn", "Sn", "Sn", "Ca", "Ca", "Ca", "Ca", "Ca", "Ca", "Ca", "Ca", "Ca", "Ca", "Ca", "Ca", "Ca"], "cell": [[5.629, 0.0, 0.0], [0.0, 5.629, 0.0], [0.031736, 0.068646, 48.109305]], "positions": [[1.233514, 1.675254, 47.770893], [1.201778, 1.606608, 7.751227], [1.201778, 1.606608, 15.840866], [3.941304, 1.135783, 8.466237], [3.941304, 1.135783, 16.555876], [1.719432, 4.561863, 47.732707], [1.687696, 4.493217, 7.713041], [1.687696, 4.493217, 15.80268], [4.427222, 4.022392, 8.428051], [4.427222, 4.022392, 16.51769], [0.517585, 5.630878, 2.02241], [0.517585, 5.630878, 10.112049], [0.517585, 5.630878, 18.201688], [2.417276, 3.02468, 2.02241], [2.417276, 3.02468, 10.112049], [2.417276, 3.02468, 18.201688], [1.201778, 1.606608, 4.383232], [1.201778, 1.606608, 12.472871], [1.201778, 1.606608, 20.56251], [3.941304, 1.135783, 3.668221], [3.941304, 1.135783, 11.75786], [3.941304, 1.135783, 19.847499], [1.687696, 4.493217, 4.421418], [1.687696, 4.493217, 12.511057], [1.687696, 4.493217, 20.600696], [4.427222, 4.022392, 3.706407], [4.427222, 4.022392, 11.796046], [4.427222, 4.022392, 19.885685], [5.111415, 5.627122, 6.067229], [5.111415, 5.627122, 14.156868], [3.211724, 2.60432, 6.067229], [3.211724, 2.60432, 14.156868], [3.211724, 2.60432, 22.246507], [-0.0, -0.0, -0.0], [5.629, 5.629, 8.089639], [5.629, 5.629, 16.179278], [2.8145, 2.8145, 8.089639], [2.8145, 2.8145, 16.179278], [5.629, 5.629, 4.04482], [5.629, 5.629, 12.134459], [5.629, 5.629, 20.224098], [2.8145, 2.8145, 4.04482], [2.8145, 2.8145, 12.134459], [2.8145, 2.8145, 20.224098], [2.864942, 5.407227, 2.02241], [2.864942, 5.407227, 10.112049], [2.864942, 5.407227, 18.201688], [5.585779, 2.682849, 2.02241], [5.585779, 2.682849, 10.112049], [5.585779, 2.682849, 18.201688], [2.764058, 0.221773, 6.067229], [2.764058, 0.221773, 14.156868], [0.043221, 2.946151, 6.067229], [0.043221, 2.946151, 14.156868], [0.043221, 2.946151, 22.246507], [1.11869, 1.701736, 23.814424], [1.128455, 1.722858, 31.772208], [1.13822, 1.74398, 39.729992], [3.934794, 1.126466, 24.661523], [3.944559, 1.147588, 32.619307], [3.954324, 1.16871, 40.577091], [3.932353, 1.121186, 0.42557], [1.699089, 4.513094, 23.810383], [1.708854, 4.534216, 31.768167], [1.718619, 4.555338, 39.725951], [4.515193, 3.937824, 24.657482], [4.524958, 3.958946, 32.615266], [4.534723, 3.980068, 40.57305], [4.512752, 3.932544, 0.421529], [0.574027, 0.216264, 26.227056], [0.583792, 0.237386, 34.18484], [0.593557, 0.258508, 42.142624], [2.242772, 3.029821, 26.234593], [2.252537, 3.050943, 34.192377], [2.262302, 3.072065, 42.150161], [1.152367, 1.692267, 28.651482], [1.162132, 1.713389, 36.609266], [1.171897, 1.734511, 44.56705], [3.951925, 1.160319, 27.790501], [3.96169, 1.181441, 35.748285], [3.971455, 1.202563, 43.706069], [1.691722, 4.500363, 28.639189], [1.701487, 4.521485, 36.596973], [1.711252, 4.542607, 44.554757], [4.491281, 3.968415, 27.778209], [4.501046, 3.989537, 35.735993], [4.510811, 4.010659, 43.693777], [5.059856, 5.423297, 22.24485], [5.069621, 5.444419, 30.202634], [5.079386, 5.465541, 38.160418], [5.089151, 5.486663, 46.118202], [3.400875, 2.630861, 30.195097], [3.41064, 2.651983, 38.152881], [3.420405, 2.673105, 46.110665], [5.631441, 5.63428, 24.235953], [5.641206, 5.655402, 32.193737], [5.650971, 5.676524, 40.151521], [2.816941, 2.81978, 24.235953], [2.826706, 2.840902, 32.193737], [2.836471, 2.862024, 40.151521], [2.8145, 2.8145, -0.0], [5.636324, 5.644841, 28.214845], [5.646089, 5.665963, 36.172629], [5.655854, 5.687085, 44.130413], [2.821824, 2.830341, 28.214845], [2.831589, 2.851463, 36.172629], [2.841354, 2.872585, 44.130413], [2.872168, 5.381056, 26.241763], [2.881933, 5.402178, 34.199547], [2.891698, 5.4233, 42.157331], [5.570766, 2.572283, 26.227698], [5.580531, 2.593405, 34.185482], [5.590296, 2.614527, 42.143266], [2.761715, 0.258504, 22.230143], [2.77148, 0.279626, 30.187927], [2.781245, 0.300748, 38.145711], [2.79101, 0.32187, 46.103495], [0.072881, 3.088399, 30.201992], [0.082646, 3.109521, 38.159776], [0.092411, 3.130643, 46.11756]]}, "structure_after_relaxing_A": {"symbols": ["O", "O", "O", "O", "O", "O", "O", "O", "O", "O", "O", "O", "O", "O", "O", "O", "O", "O", "O", "O", "O", "O", "O", "O", "O", "O", "O", "O", "O", "O", "O", "O", "O", "Sn", "Sn", "Sn", "Sn", "Sn", "Sn", "Sn", "Sn", "Sn", "Sn", "Sn", "Ca", "Ca", "Ca", "Pb", "Pb", "Pb", "Ca", "Ca", "Pb", "Pb", "Pb", "O", "O", "O", "O", "O", "O", "O", "O", "O", "O", "O", "O", "O", "O", "O", "O", "O", "O", "O", "O", "O", "O", "O", "O", "O", "O", "O", "O", "O", "O", "O", "O", "O", "O", "O", "O", "O", "O", "O", "Hf", "Hf", "Hf", "Hf", "Hf", "Hf", "Hf", "Hf", "Hf", "Hf", "Sn", "Sn", "Sn", "Ca", "Ca", "Ca", "Ca", "Ca", "Ca", "Ca", "Ca", "Ca", "Ca", "Ca", "Ca", "Ca"], "cell": [[5.629, 0.0, 0.0], [0.0, 5.629, 0.0], [0.031736, 0.068646, 48.109305]], "positions": [[1.156841, 1.704393, 47.692085], [1.201778, 1.606608, 7.751227], [1.202378, 1.604449, 15.832826], [3.941304, 1.135783, 8.466237], [3.941994, 1.136216, 16.546686], [1.661287, 4.512558, 47.688689], [1.687696, 4.493217, 7.713041], [1.686549, 4.491988, 15.797083], [4.427222, 4.022392, 8.428051], [4.424432, 4.02368, 16.512144], [0.530518, 5.617384, 2.016323], [0.517585, 5.630878, 10.112049], [0.519881, 5.633213, 18.187755], [2.441211, 3.001318, 2.027304], [2.417276, 3.02468, 10.112049], [2.408916, 3.019894, 18.187204], [1.213509, 1.597165, 4.397065], [1.201778, 1.606608, 12.472871], [1.202415, 1.60015, 20.557783], [3.951871, 1.137819, 3.677846], [3.941304, 1.135783, 11.75786], [3.932762, 1.131953, 19.823749], [1.695299, 4.49697, 4.419234], [1.687696, 4.493217, 12.511057], [1.67965, 4.488555, 20.574656], [4.428448, 4.027215, 3.690427], [4.427222, 4.022392, 11.796046], [4.413806, 4.029971, 19.853165], [5.112601, 5.620816, 6.067203], [5.111415, 5.627122, 14.156868], [3.216258, 2.608957, 6.068403], [3.211724, 2.60432, 14.156868], [3.19189, 2.615005, 22.223762], [-0.01968, -0.000675, -0.006559], [5.629, 5.629, 8.089639], [5.628725, 5.628504, 16.172035], [2.8145, 2.8145, 8.089639], [2.81335, 2.813011, 16.172531], [5.635808, 5.630124, 4.043316], [5.629, 5.629, 12.134459], [5.623202, 5.62409, 20.201468], [2.81549, 2.812879, 4.045916], [2.8145, 2.8145, 12.134459], [2.815028, 2.814426, 20.204628], [2.866612, 5.396951, 2.072696], [2.864942, 5.407227, 10.112049], [2.86383, 5.402702, 18.182612], [5.587343, 2.691849, 2.005868], [5.585779, 2.682849, 10.112049], [5.582634, 2.682464, 18.187101], [2.765088, 0.224026, 6.069033], [2.764058, 0.221773, 14.156868], [0.044725, 2.945392, 6.067393], [0.043221, 2.946151, 14.156868], [0.044, 2.913992, 22.231267], [1.123731, 1.723905, 23.99014], [1.128455, 1.722858, 31.772208], [1.137343, 1.742993, 39.728655], [3.977646, 1.173386, 24.66408], [3.944559, 1.147588, 32.619307], [3.952224, 1.16845, 40.575626], [3.891836, 1.063437, 0.382399], [1.779718, 4.596238, 23.8745], [1.708854, 4.534216, 31.768167], [1.716715, 4.554998, 39.72493], [4.508247, 3.974083, 24.693171], [4.524958, 3.958946, 32.615266], [4.531977, 3.980929, 40.57714], [4.474136, 3.950709, 0.284128], [0.566066, 0.193973, 26.243747], [0.583792, 0.237386, 34.18484], [0.591514, 0.258415, 42.143754], [2.250427, 3.047939, 26.260323], [2.252537, 3.050943, 34.192377], [2.257725, 3.072752, 42.14646], [1.155979, 1.692866, 28.651165], [1.162132, 1.713389, 36.609266], [1.156999, 1.743918, 44.561221], [3.955087, 1.163127, 27.795778], [3.96169, 1.181441, 35.748285], [3.966264, 1.201182, 43.697986], [1.692075, 4.500146, 28.66139], [1.701487, 4.521485, 36.596973], [1.711909, 4.544737, 44.550216], [4.500003, 3.963192, 27.796286], [4.501046, 3.989537, 35.735993], [4.506744, 4.008307, 43.710976], [5.12853, 5.659065, 22.215558], [5.064396, 5.44495, 30.20986], [5.079386, 5.465541, 38.160418], [5.09508, 5.506163, 46.117035], [3.40652, 2.627121, 30.202893], [3.41064, 2.651983, 38.152881], [3.397576, 2.656925, 46.103042], [5.651493, 5.617489, 24.255709], [5.641206, 5.655402, 32.193737], [5.649354, 5.676946, 40.151629], [2.820343, 2.837692, 24.28363], [2.826706, 2.840902, 32.193737], [2.834895, 2.861766, 40.149623], [2.806653, 2.79169, -0.026402], [5.636755, 5.641364, 28.227615], [5.646089, 5.665963, 36.172629], [5.654146, 5.690827, 44.130722], [2.828765, 2.837123, 28.231579], [2.831589, 2.851463, 36.172629], [2.830702, 2.865757, 44.12274], [2.873802, 5.40629, 26.232924], [2.881933, 5.402178, 34.199547], [2.888897, 5.421366, 42.156592], [5.582901, 2.556799, 26.244316], [5.580531, 2.593405, 34.185482], [5.584706, 2.615247, 42.149492], [2.782658, 0.226322, 22.162471], [2.771612, 0.282125, 30.195871], [2.781245, 0.300748, 38.145711], [2.783645, 0.290979, 46.125875], [0.075658, 3.089302, 30.203904], [0.082646, 3.109521, 38.159776], [0.073511, 3.138514, 46.124191]]}}, "run_times": ["r²SCAN relaxation of a strained layer in the DFT code, 4 runs (20 atoms): 59 to 92 s each on 16 vCPUs (Intel Xeon).", "r²SCAN bands and permittivity of a strained layer in the DFT code, 2 runs (20 atoms): 120 to 176 s each on 16 vCPUs (AMD EPYC, Intel Xeon).", "r²SCAN, HSE06, dielectric-dependent hybrid and spin–orbit levels of a strained layer in the DFT code, 2 runs (20 atoms): 135 to 218 s each on 16 vCPUs (AMD EPYC).", "r²SCAN relaxation of the superlattice (120 atoms): 325 s on 16 vCPUs (Intel Xeon)."]}